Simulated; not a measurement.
{"formula": "NaCr2PaO8", "space_group": "I-4m2", "property": "band gap", "method": {"name": "HSE06, without phonons or spin–orbit coupling, but for the values that name the coupling", "program": "dft", "known_error": "In our tests on 44 magnetic insulators of 3d metals, HSE06 missed the measured gap, mostly an edge of absorption, by 0.7 eV on average, and was usually too wide."}, "notes": ["Whether the gap is direct is judged in the zone of the magnetic cell, which is twice as large as the crystal's primitive cell and folds its bands.", "That is with the moments along c, and is only an estimate, since a magnet's band edges may be other states in the two methods.", "The remaining notes are on the crystal's structure and ground state.", "Few compounds of Pa have been made, so a missing competing phase is likelier than usual.", "r²SCAN can choose the wrong magnetic order, or give one to a crystal that really has none."], "values": {"band_gap_eV": 2.42, "gap_type": "direct", "least_direct_gap_eV": 2.42, "band_gap_with_spin_orbit_eV": 2.4}, "structure": {"cell": {"a": 7.011, "c": 6.388}, "sites": [["Na", "2a", 0, 0, 0], ["Cr", "2b", 0, 0, 0.5], ["Cr", "2c", 0, 0.5, 0.25], ["Pa", "2d", 0, 0.5, 0.75], ["O", "8i", 0.2033, 0, 0.3394], ["O", "8i", 0.3192, 0, 0.9124]], "relaxed_in": "r²SCAN", "starting_structure": "a calculated one from the Alexandria database"}, "ground_state": {"method": "r²SCAN", "program": "dft", "energy_above_hull_meV_per_atom": 76, "band_gap_eV": 0.78, "band_gap_with_spin_orbit_eV": 0.77, "magnetic_order": "antiferromagnetic"}, "notes_on_the_results": {"notes": ["The gap with spin–orbit coupling is HSE06's, less the 0.02 eV that the coupling takes from the gap in r²SCAN on this structure."]}, "run_times": {"this_property": ["HSE06 single point with band energies (24 atoms, 36 k-points, bands at 7 k-points, spin-polarised): 6.3 min on 16 vCPUs (Intel Xeon)."]}}